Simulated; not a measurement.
{"formula": "TaVO5", "space_group": "P2_1/c", "property": "point defect", "of": {"defect": "N on O's site", "site": ["O", "4e", 0.2045, 0.248, 0.3654]}, "method": {"name": "r²SCAN supercell at one k-point, searched from several starting structures in PBEsol, relaxed in VASP, given its energies by single points in our DFT code, corrected for its size, and set against HSE06's band edges", "program": "VASP 6.6.1 for the supercells' structures, with our DFT code for their energies, our DFT code for the band edges and the permittivity, and pydefect 0.10.1 for the correction", "known_error": "Twenty-four acceptors' levels were 0.26 eV from measured ones on average, and mostly too deep; formation energies were 0.5 eV off for Schottky and Frenkel pairs, nearly all in halides, and a like calculation of neutral oxygen vacancies was 0.8 eV off. All those tests but the oxygen vacancies' had VASP's energies for the supercells, and not our DFT code's. The cells weren't relaxed again in our DFT code, which would usually change the energies only slightly. A capture's relaxation and emission peak are more sensitive to that."}, "notes": ["The remaining notes are on the crystal's structure and ground state.", "In our tests on thirteen oxides of pentavalent V, the gap in r²SCAN was from 13% narrower than the measured one to 30% wider, and more often wider."], "caution": "Some of these results are doubtful; see the notes after them.", "structure": {"cell": {"a": 13.778, "b": 5.53, "c": 13.901, "beta": 120.34}, "sites": [["Ta", "4e", 0.0587, 0.2472, 0.3578], ["Ta", "4e", 0.4413, 0.7486, 0.7991], ["V", "4e", 0.1544, 0.7406, 0.562], ["V", "4e", 0.3457, 0.2424, 0.9076], ["O", "4e", 0.0054, 0.5197, 0.2604], ["O", "4e", 0.0768, 0.7452, 0.1268], ["O", "4e", 0.1194, 0.5251, 0.9724], ["O", "4e", 0.128, 0.0237, 0.9925], ["O", "4e", 0.2045, 0.248, 0.3654], ["O", "4e", 0.2953, 0.7425, 0.1611], ["O", "4e", 0.3749, 0.522, 0.3669], ["O", "4e", 0.378, 0.0234, 0.3509], ["O", "4e", 0.423, 0.2371, 0.5499], ["O", "4e", 0.4971, 0.0192, 0.757]], "relaxed_in": "r²SCAN", "starting_structure": "a calculated one from the Materials Project"}, "values": {"host_band_gap_eV": 3.6, "stable_charges": null, "transition_levels": [{"charges": "+3/+2", "above_valence_band_eV": null, "below_conduction_band_eV": null}, {"charges": "+2/+1", "above_valence_band_eV": null, "below_conduction_band_eV": null}, {"charges": "+1/-1", "above_valence_band_eV": null, "below_conduction_band_eV": null}], "formation_energy_with_fermi_level_at_valence_band_top_eV": {"+3": null, "+2": null, "+1": null, "0": 3.93, "-1": 5.63}, "formation_energy_with_fermi_level_in_mid_gap_eV": null, "growth_for_these_energies": {"favours_the_defect": "most", "chemical_potentials_from_elements_at_0_K_eV": {"N": -1.03, "O": -2.13}, "in_equilibrium_with": ["N₂ gas at 1000 K and 1 bar", "solid Ta₉VO₂₅ from the Materials Project", "solid V₆O₁₁ from the Materials Project"]}, "unpaired_electrons": {"+3": null, "+2": null, "+1": 0, "-1": 0}, "capture_of_a_carrier": {"charge_before": 0, "captures": "electron", "zero_phonon_line_eV": 1.91, "relaxation_energy_eV": 1.1, "mean_phonon_energy_meV": 71, "huang_rhys_factor": 15.5, "classical_barrier_to_nonradiative_capture_eV": 0.15, "emission_peak_if_radiative_eV": 0.81, "emission_width_at_300_K_eV": 0.7}}, "ground_state": {"method": "r²SCAN", "program": "our DFT code", "energy_above_hull_meV_per_atom": 0, "magnetic_order": "none"}, "notes_on_the_results": {"notes": ["Charges from +3 to −1 were calculated, in a supercell of 112 atoms whose images lie 11.1 Å apart. There, at one mean-value k-point, away from Γ, VASP relaxed 21 defect structures with PBEsol, and then, with r²SCAN, the best at each charge that the defect held. A relaxation stops, often at its first step in the second functional, once it is predicted to gain under 4 meV more in the first or 8 meV in the second, and that gain is counted. One that runs out of steps may have up to 50 meV left. The size correction (after Kumagai and Oba) uses a static permittivity of 25 to 44 by axis. Of three sites it is on the one that is lowest at a charge of −1, by 0.01 and 0.40 eV in PBEsol. Its other charges were started only there, and on another site its levels may differ. Of the ten sites that O has, only three were calculated.", "Aligned by the mean electrostatic potential, HSE06's valence-band top lies 0.67 eV below r²SCAN's, and its conduction-band bottom 0.35 eV above r²SCAN's, whose gap is 2.58 eV with the supercell's settings. These values leave out spin–orbit coupling, which hardly changes the ground state's gap. Unless it is said below, a deep level stays put while those edges move, so its depth changes by that edge's shift.", "The formation energies and levels are from single points in our DFT code with r²SCAN, at the same k-point, on the structures that VASP relaxed: the perfect cell's and the defect's at charges of +3, +2, +1, 0 and −1, and also as the trapped hole distorts it. The elements' energies are our DFT code's too, as the chemical potentials are. The structures, the spins, the orbitals that decide which states count and the relaxation that follows a capture are VASP's. So are r²SCAN's own gap and band edges above, and the energy by which the perfect crystal traps a carrier, which therefore compares only roughly with the energies here.", "At a charge of −1, it has 1 V at 1.70 Å and 1 Ta at 1.92 Å, where O had 1 V at 1.72 Å and 1 Ta at 1.96 Å. At a charge of +2, with one unpaired electron and 55% of the atoms' spin on one N, it has 1 O at 1.33 Å and 1 Ta at 2.14 Å, where O had 1 V at 1.72 Å and 1 Ta at 1.96 Å (of which 1 V is now 2.00 Å away), and lies 0.9 Å off the site, and one O atom has moved 0.9 Å towards the defect's site. At a charge of +3, it has 1 O at 1.24 Å, where O had 1 V at 1.72 Å and 1 Ta at 1.96 Å (of which 1 Ta is now 2.25 Å away and 1 V is now 2.12 Å away), and lies 1.0 Å off the site, and one O atom has moved 1.4 Å off its site.", "At a charge of 0 the defect can capture an electron from the conduction-band bottom, which frees 1.91 eV. The atoms then move, by 3.1 amu^½ Å in mass-weighted distance, and give 1.10 eV to phonons, so the emission peaks at 0.81 eV. Of that relaxation, 0.31 eV is the correction for the cell's size, mostly for the ions' polarisation beyond it. The motion and its forces are only those within the cell. By the forces that set off that motion, the phonons' mean energy is 71 meV, and so the Huang–Rhys factor is 16. That makes the band 0.66 eV wide at half its height in the cold, and 0.70 eV at 300 K. The two states' parabolas cross 0.15 eV up, which is the classical barrier to capture without light. Any error in HSE06's gap passes into these energies. This capture is at the level (0/−1), 1.69 eV above the valence-band top and 1.91 eV below the conduction-band bottom. That isn't among the levels above, since the state at a charge of 0 misses being stable by 0.11 eV where it comes nearest. In that state, with one unpaired electron and 59% of the atoms' spin on one N, it has 1 V at 1.78 Å and 1 Ta at 2.06 Å, where O had 1 V at 1.72 Å and 1 Ta at 1.96 Å. Stiff modes rule the phonons' mean energy, so the Huang–Rhys factor is a lower bound. The electron is taken from its band's edge, though by this method it first traps itself in this crystal, by 0.20 eV, which would lower the zero-phonon line by as much. In our tests in GaN, this method's emission peaks were 0.15 to 0.9 eV too low.", "The closed shell at a charge of +1 came out unstable beside a stable open one, from whose structure it wasn't started. So a lower form or spin of it may have been missed, and its energy and levels aren't settled. That charge may be the lowest in mid-gap, so the energy there isn't settled.", "These numbers aren't settled, and are only for information. With the Fermi level at the valence-band top, the formation energy came out at 2.23 eV at a charge of +1.", "N₂ and O₂ are taken as no richer than at 1000 K and 1 bar, and all else is at 0 K. With the Fermi level near enough to the valence-band top its energy is below zero, so it would form until it had pushed the Fermi level back.", "Its structure at a charge of +1 isn't described here, and may differ by bonds that are broken or made. No charge more positive than +3 was calculated, though it may reach one, so a level may be missing, and the formation energy too high. Only the nearest neighbours are listed, so longer bonds may be left out. In such a compound of Ta and V, HSE06's gap may be too wide as well as too narrow, and the levels' depths err with it. The edges' error also passes into the formation energies of charged states, and of those with a shallow or localised carrier.", "With two or more holes, this defect may have a lower structure than the search found, since the atoms around it can then bond or move in more ways than were tried. So the values that this is likeliest to change aren't given, and the others are for the structures that were found."]}, "run_times": {"this_property": ["Our DFT code, HSE06 single point (56 atoms, 8 k-points): 3.6 min on 32 vCPUs (AMD EPYC).", "Our DFT code, r²SCAN single point with band energies (56 atoms, 30 k-points, bands at 4 k-points): 22 s on 16 vCPUs (AMD EPYC).", "Our DFT code, r²SCAN single point with band energies (56 atoms, 30 k-points, bands at 12 k-points): 3.0 min on 4 vCPUs (Intel Xeon).", "Our DFT code, r²SCAN DFPT Γ-point phonons, permittivity and Born charges with their ground state (56 atoms, 16 k-points, further k-points of its own for the field's response): 8.1 min on 16 vCPUs (AMD EPYC).", "pydefect, finite-size charge corrections, 32 runs: 2 to 8 s each on 4 vCPUs, summing to 97 s.", "Our DFT code, r²SCAN single point, 7 runs (112 atoms, 1 k-point): from 45 s to 2.3 min (spin-polarised) on 4 vCPUs (Intel Xeon), summing to 12 min.", "Its runs, timed or not, include those on the perfect crystal, and any on an element, but not those behind its hull of competing phases."]}}